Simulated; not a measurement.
{"formula": "HoB2", "space_group": "P6/mmm", "property": "relaxed structure and ground state", "method": {"name": "HSEsol", "program": "our DFT code", "in_general": "The crystal is relaxed with density functional theory in our DFT code, a plane-wave PAW code, using HSEsol, a hybrid of PBEsol with a quarter of exact exchange at short range, with spin. DFT starts from a learned potential's guess (PET-MAD or PET-OMat) where that lies near the starting structure, and from the starting structure too where the guess goes far. A few collinear magnetic orders are tried wherever a moment survives, and the relaxation keeps the starting symmetry unless such an order lowers it. All this is at 0 K, for perfectly ordered crystals, without zero-point energy, spin–orbit coupling, a Hubbard U or long-range dispersion forces. Here r²SCAN relaxes each crystal first and searches its magnetic orders. HSEsol then relaxes it again on a coarser k-mesh, and its energy is corrected to the usual mesh by the change that r²SCAN shows between the two. In HSE06, where we tested it, that leaves an error of about 2 meV per atom in an insulator, and up to 20 in a metal. Where both functionals give a crystal no moments and a gap of over 0.15 eV, and r²SCAN shows that the coarser mesh displaces its structure, that is corrected in the same way.", "caveats": ["Holding 4f in the core can leave false steps in formation energy against La and Lu, which keep it in the valence. We haven't measured them in HSEsol. A frozen 4f shell overstates the lanthanides' contraction. In our r²SCAN tests against measured cells, insulators' volumes were typically 2% too large with Pr or Nd and 1 to 2% too small with Dy to Tm, against 0.5% too large with Y, La or Lu.", "HSEsol keeps HSE06's screening length, which HSE06's authors chose partly by its agreement with 13 solids' measured band gaps.", "Our PAW files hold the 4f electrons of Ho in the core, as those of a trivalent ion, so its 4f moments and levels are left out unless a method treats that shell by name."]}, "notes": ["Ho is calculated as trivalent, with its 4f electrons held in the core, so their moment and levels are left out. Its PAW file is pslibrary's, regenerated by Quantum ESPRESSO 7.5's atomic code with an added f projector that was set by agreement with VASP.", "Holding 4f in the core can leave false steps in formation energy against La and Lu, which keep it in the valence. We haven't measured them in HSEsol. A frozen 4f shell overstates the lanthanides' contraction. In our r²SCAN tests against measured cells, insulators' volumes were typically 2% too large with Pr or Nd and 1 to 2% too small with Dy to Tm, against 0.5% too large with Y, La or Lu.", "HSEsol began from r²SCAN's result, and ran on a coarser k-mesh. Its energy is corrected to the usual mesh by the change that r²SCAN shows between the two, which in a metal leaves it uncertain by 5 to 20 meV per atom."], "values": {"volume_Å3_per_atom": 11.6, "density_g_per_cm3": 8.9, "formation_energy_eV_per_atom": -0.687, "band_gap_eV": 0.0, "magnetic_order_without_4f_moments": "none"}, "structure": {"cell": {"a": 3.257, "c": 3.789}, "sites": [["Ho", "1a", 0, 0, 0], ["B", "2d", "1/3", "2/3", 0.5]], "relaxed_in": "HSEsol", "starting_structure": "a measured one from the Crystallography Open Database", "before_relaxation": {"space_group": "P6/mmm", "cell": {"a": 3.281, "c": 3.813}, "sites": [["Ho", "1a", 0, 0, 0], ["B", "2d", "1/3", "2/3", 0.5]]}}, "measured": ["Measured at an unlisted temperature: a = 3.281 Å and c = 3.813 Å (Institute of Physics, Conference Series 37, 255, 1978; COD 1510717). The relaxed volume is 2.1% smaller."], "notes_on_the_results": {"notes": ["Relaxed HoB₂: space group P6/mmm, 3 atoms in the primitive cell, 11.60 Å³ per atom, 8.90 g/cm³", "Neighbours: Ho has 12 B at 2.67 Å and 6 Ho at 3.26 Å. B has 3 B at 1.88 Å and 6 Ho at 2.67 Å.", "Formation energy: −0.687 eV per atom, from hcp Ho (space group P6_3/mmc, with weak ferromagnetic 5d moments in HSEsol) and α-rhombohedral B (space group R-3m).", "Magnetism: no moments. Ho's 4f moment is left out, since its 4f electrons are held in the core. No lower state with moments came from a search in r²SCAN.", "r²SCAN had relaxed the crystal to 11.88 Å³ per atom.", "Band gap (HSEsol): none, so it is a metal."]}, "run_times": {"this_calculation": ["Our DFT code, r²SCAN single point, 6 runs (3 atoms): from 2 s (800 k-points) to 4 s (7,200 k-points) on 4 vCPUs (AMD EPYC), summing to 18 s.", "Our DFT code, r²SCAN relaxation, 2 runs (3 atoms): 4 s (1,440 k-points, 6 steps) and 9 s (6,800 k-points, 7 steps) on 4 vCPUs (AMD EPYC).", "Our DFT code, HSEsol relaxation (3 atoms, 800 k-points, 6 steps): 2.6 min on 16 vCPUs (AMD EPYC).", "Together these used 43 vCPU-minutes."]}}